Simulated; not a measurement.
{"formula": "C18H14OS2", "space_group": "P-1", "property": "effective masses", "method": {"name": "r²SCAN+rVV10 without spin–orbit coupling or phonons, as the bare bands' conductivity masses, averaged over each edge's carriers at 300 K", "program": "The DFT code and BoltzTraP2 26.3.1"}, "notes": ["A carrier's mass is the harmonic mean over directions.", "The distance to the next band is the least at one k-point, among the states within 0.1 eV of the edge.", "Coordinates of k are in the reciprocal axes of the conventional cell.", "The remaining notes are on the crystal's structure and ground state.", "In a crystal of molecules, the gap in r²SCAN+rVV10 was typically 35 to 45% narrower than by G₀W₀ in our tests."], "structure": {"cell": {"a": 9.321, "b": 9.677, "c": 10.172, "alpha": 63.68, "beta": 65.28, "gamma": 62.19}, "sites": [["C", "2i", 0.0316, 0.0032, 0.2643], ["C", "2i", 0.032, 0.161, 0.1751], ["C", "2i", 0.0671, 0.7223, 0.9384], ["C", "2i", 0.0627, 0.4774, 0.6572], ["C", "2i", 0.0619, 0.084, 0.7279], ["C", "2i", 0.0894, 0.3136, 0.6919], ["C", "2i", 0.1465, 0.1987, 0.1999], ["C", "2i", 0.1868, 0.5107, 0.6681], ["C", "2i", 0.2301, 0.0741, 0.3044], ["C", "2i", 0.2161, 0.0364, 0.7507], ["C", "2i", 0.2323, 0.1849, 0.7333], ["C", "2i", 0.3296, 0.3844, 0.7121], ["C", "2i", 0.3506, 0.8773, 0.7607], ["C", "2i", 0.3542, 0.2208, 0.7451], ["C", "2i", 0.4059, 0.8155, 0.0086], ["C", "2i", 0.422, 0.3709, 0.3046], ["C", "2i", 0.4301, 0.363, 0.1705], ["C", "2i", 0.4412, 0.7793, 0.8676], ["H", "2i", 0.0024, 0.6378, 0.026], ["H", "2i", 0.0489, 0.4258, 0.3754], ["H", "2i", 0.0842, 0.7868, 0.9927], ["H", "2i", 0.1666, 0.3153, 0.1402], ["H", "2i", 0.1928, 0.6495, 0.885], ["H", "2i", 0.1717, 0.6369, 0.6431], ["H", "2i", 0.3233, 0.0725, 0.3424], ["H", "2i", 0.3008, 0.9299, 1.0156], ["H", "2i", 0.3362, 0.4638, 0.3602], ["H", "2i", 0.3747, 0.7169, 0.1103], ["H", "2i", 0.3473, 0.4572, 0.0994], ["H", "2i", 0.4227, 0.4158, 0.7199], ["H", "2i", 0.4651, 0.1237, 0.7785], ["H", "2i", 0.4839, 0.1746, 0.9874], ["O", "2i", 0.016, 0.7471, 0.3092], ["S", "2i", 0.1737, 0.9054, 0.3731], ["S", "2i", 0.4273, 0.7952, 0.6141]], "relaxed_in": "r²SCAN+rVV10", "starting_structure": "a measured one from the Crystallography Open Database"}, "values": {"electron_mass_mₑ": 3.3, "electron_masses_by_direction_mₑ": {"at 2° from [110]": 2.0, "at 3° from [1−10]": 2.6, "at 2° from the normal to the ab plane": 49}, "electron_density_of_states_mass_mₑ": 4.3, "effective_density_of_conduction_states_at_300_K_per_cm3": 2.3e+20, "conduction_bottom_at": "zone-boundary point k = (0.5, 0.5, 0.5)", "distance_to_the_next_conduction_band_eV": 0.06, "hole_mass_mₑ": 4.5, "hole_masses_by_direction_mₑ": {"at 4° from a": 1.8, "at 11° from [01−1]": 19, "at 6° from [1−1−1]": 22}, "hole_density_of_states_mass_mₑ": 5.2, "effective_density_of_valence_states_at_300_K_per_cm3": 2.9e+20, "valence_top_at": "zone-boundary point k = (0.5, 0, 0.5)", "distance_to_the_next_valence_band_eV": 0.02}, "ground_state": {"method": "r²SCAN+rVV10", "program": "dft", "energy_above_hull_meV_per_atom": 181, "magnetic_order": "none"}, "notes_on_the_results": {"notes": ["The remaining notes are on the crystal's structure and ground state.", "Its volume ends 7% smaller than in the measured structure from which it began. The calculation leaves out thermal and zero-point expansion."], "on_the_method": {"known_error": "We have no test on crystals of molecules or on bands as narrow as its electrons' and holes', whose masses depend strongly on the functional, and whose real carriers often hop as small polarons."}}, "run_times": {"this_property": ["r²SCAN+rVV10 single point with band energies, 5 runs (70 atoms, 3×3×3 k-mesh): from 18 s (bands at 1 k-point) to 2.1 min (bands at 320 k-points) on 16 vCPUs (Intel Xeon), summing to 6.4 min.", "BoltzTraP2, band interpolation and Boltzmann transport (70 atoms, 4 bands, 306 irreducible k-points): 2 s on 4 vCPUs (AMD EPYC).", "Together these used 1.7 vCPU-hours."]}}